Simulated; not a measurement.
{"formula": "Ba2Cu2O5", "space_group": "Pbam", "property": "relaxed structure and formation energy", "method": {"name": "r²SCAN", "program": "dft", "known_error": "On oxides and halides in our tests, it missed measured formation enthalpies by 0.07 eV per atom and volumes by 1% on average. Its competing phases and elements may have used any of our builds. Put on one zero, their energies agreed within 0.13 meV per atom in nine of ten, but about one magnetic run in fifty ended in another state."}, "notes": ["A learned potential took the relaxation's first steps, and DFT finished it. No distortion of lower symmetry was looked for, except any that an order of spins or orbitals brings, so the crystal may be unstable against one.", "The hull is built from a list of measured and predicted phases of these elements, in the same method. Most of those were relaxed by a learned potential and then loosely by DFT, which in a few left the potential's cell as it was.", "In our tests the cohesive energies of 22 transition metals missed by 0.4 eV per atom on average, and a compound carries its elements' errors in proportion.", "The states at the Fermi level are averaged over about 0.1 eV.", "A label such as O1 counts that element's sites, in the structure's order.", "The formation energy is relative to bcc Ba, fcc Cu and O₂ molecules.", "Without a U, r²SCAN can turn an insulating oxide or halide with moments into a metal.", "r²SCAN can give a metal moments that are too large, or that the real one lacks, and can choose the wrong order."], "caution": "Some of these results are doubtful; see the notes after them.", "values": {"formation_energy_eV_per_atom": -1.684, "energy_above_hull_meV_per_atom": 85, "cohesive_energy_eV_per_atom": 4.58, "band_gap_eV": 0.0, "states_at_fermi_level_per_eV_per_atom": 0.26, "unenhanced_sommerfeld_coefficient_mJ_per_K2_per_mol_of_atoms": 0.61, "density_g_per_cm3": 6.39, "volume_Å3_per_atom": 13.91, "magnetic_order": "ferromagnetic", "kind_of_order_is_decided_in_this_method": false, "net_moment_μB_per_formula_unit": 0.29, "dimensions_of_bonding": 3, "is_polar": false, "nearest_neighbours_Å": {"Cu–O": 1.83, "Ba–O": 2.73}, "neighbours": {"Ba": "10 O at 2.73 to 2.98 Å", "Cu": "5 O (4 at 1.83 to 1.93 and 1 at 2.25 Å) [CuO₅ square pyramid]", "O1": "2 Cu at 1.93 Å (180° apart) and 4 Ba at 2.83 Å", "O2": "2 Cu at 1.92 Å (164° apart) and 4 Ba at 2.73 to 2.98 Å", "O3": "2 Cu at 1.83 and 2.25 Å (175° apart) and 4 Ba (2 at 2.73 and 2 at 2.76 Å)"}, "shortest_distances_of_other_pairs_Å": {"Ba–Cu": 3.33, "Ba–Ba": 3.81, "Cu–Cu": 3.81}, "lowest_mixture_of_other_formulas": [{"formula": "BaCu2O4", "space_group": "Cmmm", "share_of_atoms": 0.518, "formation_energy_eV_per_atom": -1.446, "structure_is_from": "our own calculations"}, {"formula": "Ba4Cu2O7", "space_group": "P2_1/c", "share_of_atoms": 0.481, "formation_energy_eV_per_atom": -2.115, "structure_is_by_analogy": true}], "energy_above_that_mixture_meV_per_atom": 85}, "structure": {"cell": {"a": 5.759, "b": 11.417, "c": 3.807}, "sites": [["Ba", "4g", 0.2472, 0.1341, 0], ["Cu", "4h", 0.2274, 0.8762, 0.5], ["O", "2b", 0, 0, 0.5], ["O", "4g", 0.2427, 0.3947, 0], ["O", "4h", 0.0363, 0.2689, 0.5]], "relaxed_in": "r²SCAN", "before_relaxation": {"source": "a guess, made by putting other elements into another crystal's structure, and relaxing or resizing it with learned potentials", "space_group": "Pbam", "cell": {"a": 5.728, "b": 11.332, "c": 3.832}, "sites": [["Ba", "4g", 0.2476, 0.1333, 0], ["Cu", "4h", 0.2235, 0.8744, 0.5], ["O", "2b", 0, 0, 0.5], ["O", "4g", 0.2354, 0.3911, 0], ["O", "4h", 0.0299, 0.2692, 0.5]]}}, "notes_on_the_results": {"notes": ["Through its 10 O, Ba shares faces with 5 Ba and 4 Cu, edges with 1 Ba and 4 Cu, and corners with 10 Ba. Through its 5 O, Cu shares faces with 4 Ba, edges with 4 Ba, and corners with 5 Cu (Cu–O–Cu 164 to 180°).", "Another structure of this formula, one from the Materials Project in space group Pna2_1, lies 56 meV per atom below the crystal. That structure has a formation energy of −1.740 eV per atom and 16.9 Å³ per atom, and is listed with 36 atoms in its primitive cell. On its own mesh of k-points, that structure's gap is 1.3 eV in r²SCAN.", "The relaxed crystal is itself among the listed phases, one built by analogy with a form of Sr₂Cu₂O₅.", "The magnetic order is undecided, since the lowest states are too close to rank with confidence.", "It has no gap, as the valence and conduction bands overlap, by at least 0.56 eV."]}, "run_times": {"relaxation_and_ground_state": ["The learned potential PET-MAD, first guess at the structure, which DFT may not use (18 atoms): 16 s on 4 vCPUs (Intel Xeon).", "r²SCAN single point, 5 runs (18 atoms): from 34 s (96 k-points, light settings) to 1.8 min (96 k-points, spin-polarised, light settings) on 4 vCPUs (Intel Xeon), summing to 5.8 min.", "r²SCAN single point, 5 runs: from 20 s (18 atoms, 324 k-points) to 58 s (18 atoms, 324 k-points, spin-polarised) on 16 vCPUs (Intel Xeon), summing to 2.9 min.", "r²SCAN relaxation (18 atoms, 160 k-points, spin-polarised, 6 steps): 50 s on 16 vCPUs (Intel Xeon).", "r²SCAN single point with band energies, 2 runs (18 atoms, 324 k-points, spin-polarised): 33 s (bands at 11 k-points) and 56 s (bands at 153 k-points) on 16 vCPUs (Intel Xeon).", "Together these used 1.8 vCPU-hours."]}}